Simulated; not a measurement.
{"formula": "BaCaTe2", "space_group": "R-3m", "property": "lattice thermal conductivity", "of": {"temperature_K": 300}, "method": {"name": "the phonons' Boltzmann equation with three-phonon, four-phonon and isotope scattering, and wave-like tunnelling between branches, on forces from r²SCAN+rVV10", "program": "The DFT code, phono3py 4.13 and FourPhonon 1.3, with our own scripts for the force constants", "known_error": "In our test of r²SCAN near 300 K on 44 crystals that are bonded in three dimensions, it lay typically 13% above single crystals' measured values and 50% above polycrystals', and one in ten was off by a factor of 2."}, "notes": ["Ba and Ca are ordered here on sites with like surroundings, over which a real sample may mix them at random. The conductivity is the ordered model's. Scattering by disorder is left out, so the disordered alloy's may be several times lower, above all where it mixes unlike masses.", "The conductivity is a mean over directions, for the perfect lattice as it is at 0 K, whether or not that survives to this temperature.", "The force constants were fitted to the forces in 108 randomly displaced supercells, with Born charges found by perturbation theory with r²SCAN.", "The strongest bonds set the cubic forces' share, which says little of a loosely held atom.", "The carriers' medians are weighted by the heat that each mode carries, and that of the free path needn't be the product of the other two. These medians follow whichever modes still carry the heat, so more scattering can raise them.", "Branches are counted from the lowest at each wavevector.", "The phonons' mesh has 3,249 wavevectors, and a listed mode's share of the heat is that of all its equivalent wavevectors together. The modes nearest Γ also stand for the longer waves that the mesh misses, so their shares, and those of the lowest frequencies, depend on the mesh.", "Tunnelling between branches is in the conductivity, and is left out of the shares of the heat and of the medians.", "The grains' walls are taken to scatter every phonon. The values by axis within one grain include tunnelling.", "Wavevectors q are in the reciprocal axes of the conventional cell.", "The values leave out spin–orbit coupling.", "The remaining notes are on the crystal's structure and ground state.", "The gap in r²SCAN+rVV10 is typically 20 to 30% too narrow, by our tests.", "With spin–orbit coupling a gap in r²SCAN+rVV10 is usually too narrow, so it needn't be nearer the real one than the gap without."], "structure": {"cell": {"a": 4.718, "c": 23.214}, "sites": [["Ba", "3a", 0, 0, 0], ["Ca", "3b", 0, 0, 0.5], ["Te", "6c", 0, 0, 0.2415]], "relaxed_in": "r²SCAN+rVV10", "starting_structure": "a calculated one from the Alexandria database"}, "values": {"conductivity_W_per_m_K": 4.6, "conductivity_by_axis_W_per_m_K": {"a": 4.3, "b": 4.3, "c": 5.2}, "isotopically_pure_conductivity_W_per_m_K": 4.7, "conductivity_in_100_nm_grains_W_per_m_K": 3.3, "conductivity_by_axis_within_one_100_nm_grain_W_per_m_K": {"a": 3.1, "b": 3.1, "c": 3.5}, "frequency_below_which_heat_is_carried_in_100_nm_grains_cm-1": {"50%": 54, "90%": 94}, "percent_of_heat_by_the_lowest_three_branches_in_100_nm_grains": 65, "lattice_thermal_diffusivity_mm2_per_s": 4.2, "isochoric_heat_capacity_MJ_per_m3_K": 1.09, "heat_carriers": {"median_free_path_nm": 27, "median_speed_km_per_s": 1.7, "median_lifetime_ps": 14, "percent_of_heat_capacity_that_carries_half_the_heat": 5.4}, "frequency_below_which_heat_is_carried_cm-1": {"50%": 48, "90%": 90}, "percent_of_heat_by_frequency_cm-1": {"0 to 20": 13, "20 to 40": 24, "40 to 60": 30, "60 to 80": 14, "80 to 100": 14, "100 to 120": 3, "over 120": 2}, "percent_of_heat_by_branch": {"1": 31, "2": 23, "3": 19, "4": 9, "5": 8, "6": 5, "7 to 12": 6}, "modes_that_carry_the_most_heat": [{"branch": 1, "at": "q = (1/19, 1/19, 0)", "equivalent_wavevectors": 6, "frequency_cm-1": 13, "speed_km_per_s": 1.7, "lifetime_ps": 460, "percent_of_heat": 2.1}, {"branch": 3, "at": "q = (0, 0, 1/3)", "equivalent_wavevectors": 2, "frequency_cm-1": 17, "speed_km_per_s": 3.5, "lifetime_ps": 190, "percent_of_heat": 1.9}, {"branch": 1, "at": "q = (0, 1/19, 1/3)", "equivalent_wavevectors": 6, "frequency_cm-1": 12, "speed_km_per_s": 1.9, "lifetime_ps": 250, "percent_of_heat": 1.7}, {"branch": 1, "at": "q = (1/19, 1/19, 2/3)", "equivalent_wavevectors": 12, "frequency_cm-1": 21, "speed_km_per_s": 1.6, "lifetime_ps": 220, "percent_of_heat": 1.6}, {"branch": 2, "at": "q = (1/19, 0, 1/3)", "equivalent_wavevectors": 6, "frequency_cm-1": 12, "speed_km_per_s": 2.1, "lifetime_ps": 150, "percent_of_heat": 1.2}, {"branch": 3, "at": "q = (1/19, 0, 0)", "equivalent_wavevectors": 6, "frequency_cm-1": 16, "speed_km_per_s": 3.8, "lifetime_ps": 33, "percent_of_heat": 0.9}, {"branch": 1, "at": "q = (1/19, 0, 1/3)", "equivalent_wavevectors": 6, "frequency_cm-1": 12, "speed_km_per_s": 1.9, "lifetime_ps": 140, "percent_of_heat": 0.9}, {"branch": 1, "at": "q = (2/19, 1/19, 1/3)", "equivalent_wavevectors": 12, "frequency_cm-1": 21, "speed_km_per_s": 1.7, "lifetime_ps": 110, "percent_of_heat": 0.8}], "heat_capacity_weighted_anharmonic_linewidth_percent_of_frequency": 1.4, "cubic_forces_at_classical_thermal_displacements_percent_of_harmonic": 20, "four_phonon_percent_of_heat_carrying_phonons_scattering": 11, "tunnelling_percent_of_conductivity": 2}, "ground_state": {"method": "r²SCAN+rVV10", "program": "dft", "energy_above_hull_meV_per_atom": 25, "magnetic_order": "none"}, "notes_on_the_results": {"notes": ["The conductivity would be 14% higher without four-phonon scattering, and 3% lower in the relaxation-time approximation.", "Our own correction for the longest sound waves, which phono3py's mesh samples poorly, gives 4% of the conductivity.", "By the fitted force constants, the lowest optical mode at Γ is 86 cm⁻¹, moving the atoms mostly perpendicular to c, with 100% of its kinetic energy on Te; and the lowest mode of the waves that double the cell, at q = (0, 0, 3/2), is 46 cm⁻¹, moving the atoms mostly perpendicular to c, with 58% of its kinetic energy on Ba and 42% on Te. A mode can be low because its atoms are heavy, so these shares needn't show which atom is held most loosely.", "A separate calculation of its harmonic spectrum, by frozen waves, found no imaginary mode at its own wavevectors."]}, "run_times": {"this_property": ["Drawing of randomly displaced supercells: 1 s on 4 vCPUs (AMD EPYC).", "r²SCAN+rVV10 single point, 68 runs: from 11 s (16 atoms, 2×2×2 k-mesh) to 27 s (24 atoms, 2×2×2 k-mesh) on 4 vCPUs (AMD EPYC), summing to 23 min.", "r²SCAN+rVV10 single point, 44 runs: from 7 s (28 atoms, 8 k-points) to 23 s (32 atoms, 18 k-points) on 16 vCPUs (AMD EPYC), summing to 8.7 min.", "r²SCAN DFPT permittivity and Born charges with their ground state (4 atoms, 108 k-points, further k-points of its own for the field's response): 29 s on 4 vCPUs (AMD EPYC).", "phono3py and FourPhonon, phonon Boltzmann transport with three-phonon scattering and randomly sampled four-phonon processes, after a fit of force constants to given forces (4 atoms, 3,249 three-phonon q-points): 2.3 min on 16 vCPUs (AMD EPYC).", "Together these used 4.5 vCPU-hours."]}}